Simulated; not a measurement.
{"formula": "Sb2OSe2", "space_group": "Cmc2_1", "property": "orbital make-up of the electronic states", "method": {"name": "r²SCAN, with Löwdin's projections of the states", "program": "our DFT code", "known_error": "In our tests on 61 crystals, our DFT code and VASP agreed within 0.05 eV on a centre and 1 point on a share nine times in ten, but another choice of orbitals often changes a share by 10 to 60% of itself, and typically moves a centre by 0.1 eV, or by 0.3 for an early metal's d and 0.7 for a metal's p."}, "notes": ["Our DFT code projects the states on free atoms' orbitals, made orthogonal by Löwdin's method, and our own script averages over energy, so counts and shares are approximate.", "A shell's centre is the mean energy of the middle 80% of its filled states, over all its element's atoms, and its marks are the means around their 10% and 90% points. Its count includes its share of the bonds, so a formally empty shell has one too.", "What a shell has below the lowest energy that is counted, as in the 2s bands of N, O and F, is left out, so its count can be short.", "Energies are from the valence-band top, and states are counted down to −12 eV, or −17 for Sb 5s. A shell may have gaps between its marks, so its centre is a mean and needn't be a level. Weight in a distant band can pull a mark far out, and the centre too.", "The shares of the highest filled and the lowest empty state are means over any states that are degenerate with them. Those within 0.3 eV can differ, since a flatter band nearby can outweigh that state.", "The rest of the states lies in shells that aren't named, such as most elements' outer s, or in no orbital, as between the atoms.", "These states are calculated without spin–orbit coupling, which would split Sb 5p and Se 4p.", "The remaining notes are on the crystal's structure and ground state.", "With spin–orbit coupling a gap in r²SCAN is usually too narrow, so it needn't be nearer the real one than the gap without."], "caution": "The crystal's structure or ground state is in some doubt; see the notes after the results.", "structure": {"cell": {"a": 3.923, "b": 15.444, "c": 7.897}, "sites": [["Sb", "4a", 0, 0.0643, 0], ["Sb", "4a", 0, 0.3331, 0.1707], ["O", "4a", 0, 0.1065, 0.7554], ["Se", "4a", 0, 0.2879, 0.516], ["Se", "4a", 0, 0.4541, 0.892]], "relaxed_in": "r²SCAN", "starting_structure": "a calculated one from the Alexandria database"}, "values": {"filled_shells": {"Sb 5s": {"electrons_per_atom": 1.8, "centre_eV": -8.14, "lower_mark_eV": -11.4, "upper_mark_eV": -1.3}, "Sb 5p": {"electrons_per_atom": 1.9, "centre_eV": -4.03, "lower_mark_eV": -5.8, "upper_mark_eV": -1.7}, "O 2p": {"electrons_per_atom": 4.9, "centre_eV": -4.37, "lower_mark_eV": -8.0, "upper_mark_eV": -2.0}, "Se 4p": {"electrons_per_atom": 4.5, "centre_eV": -2.67, "lower_mark_eV": -6.0, "upper_mark_eV": -0.7}}, "shares_within_0.3_eV_of_the_valence_band_top_percent": {"Se 4p": 63, "Sb 5s": 20, "O 2p": 8, "Sb 5p": 6, "the rest": 2}, "shares_within_0.3_eV_of_the_conduction_band_bottom_percent": {"Sb 5p": 69, "Se 4p": 14, "O 2p": 2, "Sb 5s": 2, "the rest": 13}, "shares_of_the_highest_filled_state_percent": {"Se 4p": 64, "Sb 5s": 20, "O 2p": 9, "Sb 5p": 4, "the rest": 2}, "shares_of_the_lowest_empty_state_percent": {"Sb 5p": 74, "Se 4p": 9, "Sb 5s": 1, "O 2p": 1, "the rest": 15}}, "ground_state": {"method": "r²SCAN", "program": "our DFT code", "energy_above_hull_meV_per_atom": 125, "magnetic_order": "none"}, "notes_on_the_results": {"notes": ["The remaining notes are on the crystal's structure and ground state.", "Another structure of this formula, one built by analogy with a form of Sb₂OS₂, in space group P-1, whose strongest bonds, judged by their lengths, form layers, lies 118 meV per atom below the crystal.", "Without spin–orbit coupling, a narrow gap in r²SCAN of a compound of Sb, Te, Hg or Tl can be too wide as well as too narrow."]}, "run_times": {"this_property": ["Our DFT code, r²SCAN single point with density of states (10 atoms, 256 k-points, 1,575-point k-mesh for the density of states): 62 s on 16 vCPUs (Intel Xeon)."]}}